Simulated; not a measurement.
{"formula": "Cs2Pu3O6", "space_group": "C2/m", "property": "Bader charges", "method": {"name": "r²SCAN+U (U = 1 eV on Pu), with Bader's analysis of the density", "program": "our DFT code", "known_error": "In our tests on over 100 crystals, our DFT code's and VASP's mean charges of an element differed by 0.01 e in the median, and by about 0.3 e at most, in perchlorates, where our DFT code's match a calculation with all the electrons."}, "notes": ["Sites are numbered by element in the order of the structure's list, and are given only where an element's atoms differ by 0.05 e or more.", "A Bader charge is not an oxidation state: in a salt it's usually smaller, and in an alloy it also counts how the atoms share the space.", "Our own script averages the atoms' charges, and gives any maximum of the density on a bond between two like atoms of a non-metal or metalloid to those atoms.", "The values leave out spin–orbit coupling.", "The remaining notes are on the crystal's structure and ground state.", "The ground state's two gaps alone don't show whether spin–orbit coupling has inverted the bands.", "r²SCAN+U can choose the wrong magnetic order, or give one to a crystal that really has none."], "caution": "The crystal's structure or ground state is in some doubt; see the notes after the results.", "values": {"mean_charges_e": {"Cs": 0.82, "Pu": 2.14, "O": -1.34}, "charges_of_unlike_sites_e": {"Pu1": 2.3, "Pu2": 2.07}, "mean_basin_volumes_Å3": {"Cs": 34.1, "Pu": 18.6, "O": 16.7}}, "structure": {"cell": {"a": 6.255, "b": 10.772, "c": 7.267, "beta": 106.61}, "sites": [["Cs", "4g", 0, 0.168, 0], ["Pu", "2c", 0, 0, 0.5], ["Pu", "4h", 0, 0.3342, 0.5], ["O", "4i", 0.2596, 0, 0.3431], ["O", "8j", 0.2104, 0.1658, 0.6554]], "relaxed_in": "r²SCAN+U (U = 1 eV on Pu)", "starting_structure": "a calculated one from the Alexandria database"}, "ground_state": {"method": "r²SCAN+U", "program": "our DFT code", "energy_above_hull_meV_per_atom": 17, "magnetic_order": "ferromagnetic", "kind_of_order_is_decided_in_this_method": false}, "notes_on_the_results": {"notes": ["The basins leave out 4% of the cell, where the density is under 0.001 electrons per bohr³.", "The remaining notes are on the crystal's structure and ground state.", "The ground state's moments on plutonium are the spins alone, without the orbital moments that spin–orbit coupling brings. The real moments on plutonium, and their order, may be quite different, or they may vanish.", "The magnetic order is undecided, since the lowest states are too close to rank with confidence.", "An order of the f orbitals strains the crystal by up to 0.3% and shifts atoms by up to 0.01 Å, which is averaged out in the structure that is given."]}, "run_times": {"this_property": ["Our DFT code, r²SCAN+U single point with Bader charges (11 atoms, 6×6×6 k-mesh, spin-polarised): 74 s on 16 vCPUs (AMD EPYC)."]}}